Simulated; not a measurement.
{"formula": "Ba8Ag", "space_group": "I4/mmm", "property": "magnetic moments under pressure", "method": {"name": "r²SCAN, from cells of slightly less and more volume with the shape and atoms relaxed, at 0 K", "program": "dft", "known_error": "In our tests of r²SCAN on three strongly magnetic metals, the net moment's fall with pressure was within 12% of the measured one in two of them, but three times too small in YFe₂, and in 29 crystals whose d ln m/d ln V was 1 or more, another meta-GGA found no magnetic order in half, and typically differed by a factor of two in the rest."}, "caution": "The crystal's structure or ground state is in some doubt; see the notes after the results.", "values": {"log_moment_slope_with_log_volume": 0.49, "hydrostatic_bulk_modulus_GPa": 8.8}, "structure": {"cell": {"a": 14.713, "c": 4.739}, "sites": [["Ba", "8h", 0.3571, 0.3571, 0], ["Ba", "8i", 0.335, 0, 0], ["Ag", "2a", 0, 0, 0]], "relaxed_in": "r²SCAN", "starting_structure": "a calculated one from the Alexandria database"}, "ground_state": {"method": "r²SCAN", "program": "dft", "energy_above_hull_meV_per_atom": 67, "magnetic_order": "antiferromagnetic"}, "notes_on_the_results": {"notes": ["With 2% less and more volume (steps of 0.02 in ln V), and the shape and atoms relaxed, in the same magnetic order, the pressure changes by +0.18 and −0.17 GPa, which is a bulk modulus of 8.8 GPa. Each 1% of volume changes a by 0.41% and c by 0.17%.", "The integral of the spin density's size, which is 0.50 μB per atom, changes by −0.99% when squeezed and by +0.97% when stretched, so d ln m/d ln V is 0.49.", "The remaining notes are on the crystal's structure and ground state.", "Only some starts reach its moments, and DFT often gives such a metal moments that the real one lacks, so this one's may not be real."]}, "run_times": {"this_property": ["r²SCAN relaxation in a fixed cell, 5 runs (18 atoms, 108 k-points, spin-polarised): from 46 s (1 step) to 1.9 min (3 steps) on 16 vCPUs (Intel Xeon), summing to 6.2 min."]}}